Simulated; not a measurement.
{"step": "a step that breaks F237–H238 and forms Si182–F237 and O188–H238, which the search gave in place of Si–O + HF → Si–F + H–O", "site": "one of the stack's own Si–O bonds", "place": "1.4 Å into the amorphous Si₄O₅N₂ from interface 1, Si(001) under Si₄O₅N₂", "stack": "Si₄O₅N₂ on Si(001)", "model": "The clean cell has 236 atoms and is 11.5 × 11.5 Å in the plane. It repeats 18 Å of Si and 11 Å of amorphous Si₄O₅N₂, with no vacuum. In the plane the Si has r²SCAN's lattice constant (a = 5.444 Å). The film is one small, fully bonded network of about 2.4 g/cm³, which stands in for the glass. The channel's atoms with one, two and three bonds to O or N number 4, 4 and 1 at interface 1, and 4, 5 and 3 at interface 2. The cell is one of 48 networks that were annealed by switching bonds under a model of springs, with six H atoms on chosen sorts of site. The learned potential PET-MAD relaxed the lowest, and r²SCAN chose among eight for a low energy, a clean gap, a small field in the channel and a usual density. The cell was aged until 47 anneals and pushes with PET-MAD proposed nothing that r²SCAN put 0.01 eV lower. r²SCAN then relaxed its atoms and its period. A real interface has many local structures, and this is only one.", "method": "Plane-wave PAW DFT in our DFT code, with waves that fade out about a cutoff of 510 eV and end at 561, the one k-point (¼, ¼, ¼) and 0.01 eV of Gaussian smearing. A model of springs sketched routes for this step, with its possible partners and the sides from which they meet. PET-MAD and another learned potential followed those, and proposed 3 routes. The meta-GGA r²SCAN took a single point at each one's top, and relaxed the ends of each, with all atoms free in a fixed lattice. It ran a climbing-image nudged elastic band of five inner images on 1 of them. The screened hybrid HSE06 then relaxed that route's ends and band again. The values in the double range-separated hybrid HISS are single points on HSE06's structures. The values in r²SCAN+rVV10 and the GGA RPBE are single points on r²SCAN's structures. The periodic images of each stage's fitted dipole are removed by this study's own model of layered dielectrics. Every functional's start, top and end were solved with a search for lower electronic states. This is one step at one site of one model, and another mechanism can be lower. The energies have no vibrations, tunnelling or temperature.", "known_errors": "Against 10 measured activation energies of H₂'s reaction with dangling bonds and of the H's loss, with zero-point terms, HSE06 was 0.35 eV off on average (16% of their size). That missed our marks, but beat predicting no change between like cases. The others' mean misses were: HISS 0.36 eV (17%), r²SCAN 0.39 eV (18%). At the Si and Ge of a channel, its barriers counted from H₂ in the gas were on average 0.33 eV too low (21%), and its energies to free an H atom 0.48 eV too high (18%). Some of the measured barriers count from H₂ dissolved in the oxide, which could move that first error by 0.1 eV (6%) either way. Those are all in Si, SiGe, SiC or SiO₂, and no other material's, passivant's or step's energy was checked. In 162 cases drawn at random, a wider search from another seed found a top over 0.1 eV lower in r²SCAN for 11, by up to 1.05 eV (65% of its barrier). In 124 cases, VASP's r²SCAN barrier on the same structures differed by 0.01 eV on average (0.9%).", "notes": ["The path was begun for the named step, so a more direct one between these ends can be much lower.", "In HSE06 and r²SCAN the step between the relaxed ends differs from its name, as Si182–O188 is bonded at both ends."], "conventions": "The reaction energy is the end's less the start's. Each is this route's own local minimum, with the reactants or the products side by side, and their lowest form can lie well under it. Atoms keep their numbers in the clean stack, but for added ones and the site's own H, which follow those, and z runs across the layers. Each near atom is given in one periodic image, so a bond may cross the cell's edge. An IAO charge is an atom's charge in our DFT code's intrinsic atomic orbitals.", "bonds_in_HSE06": {"broken": ["F237–H238"], "formed": ["Si182–F237", "O188–H238"]}, "barrier_eV": {"HSE06": 1.82, "HISS": 1.86, "r²SCAN": 1.73, "r²SCAN+rVV10": 1.71, "RPBE": 2.0}, "reverse_barrier_eV": {"HSE06": 1.23, "HISS": 1.38, "r²SCAN": 1.23, "r²SCAN+rVV10": 1.23, "RPBE": 0.97}, "reaction_energy_eV": {"HSE06": 0.59, "HISS": 0.49, "r²SCAN": 0.49, "r²SCAN+rVV10": 0.47, "RPBE": 1.03}, "eV over the neutral site alone and HF in the gas": {"start": {"HSE06": -0.28, "HISS": -0.29, "r²SCAN": -0.39, "r²SCAN+rVV10": -0.52, "RPBE": -0.14}, "top": {"HSE06": 1.53, "HISS": 1.57, "r²SCAN": 1.34, "r²SCAN+rVV10": 1.18, "RPBE": 1.86}, "end": {"HSE06": 0.3, "HISS": 0.19, "r²SCAN": 0.1, "r²SCAN+rVV10": -0.05, "RPBE": 0.89}}, "agreement_of_the_functionals": {"spread_of_the_barrier": "0.29 eV, or 16% of HSE06's barrier", "all_give_the_reaction_energy_one_sign": true}, "paths": {"HSE06": {"distance_along_it_angstrom": [0.0, 1.62, 3.1, 4.65, 6.31, 7.87, 9.54], "uncorrected_energy_eV": [0.0, 0.17, 0.13, 0.35, 1.82, 0.93, 0.59], "lengths_angstrom": {"Si182–O188": [1.61, 1.61, 1.61, 1.63, 1.77, 1.89, 1.89], "Si182–F237": [4.06, 4.32, 4.04, 3.27, 1.92, 1.63, 1.62], "O188–H238": [3.55, 3.06, 2.62, 1.82, 1.21, 0.97, 0.98], "F237–H238": [0.95, 0.92, 0.93, 0.93, 1.13, 2.42, 3.02]}}, "r²SCAN": {"distance_along_it_angstrom": [0.0, 1.34, 2.53, 3.92, 5.38, 7.11, 8.62], "uncorrected_energy_eV": [0.0, 0.13, 0.14, 0.37, 1.73, 0.75, 0.49], "lengths_angstrom": {"Si182–O188": [1.61, 1.61, 1.62, 1.63, 1.77, 1.89, 1.89], "Si182–F237": [3.9, 4.2, 3.89, 3.13, 1.93, 1.63, 1.62], "O188–H238": [3.43, 2.99, 2.18, 1.78, 1.21, 0.98, 0.98], "F237–H238": [0.95, 0.93, 0.93, 0.94, 1.14, 2.5, 3.02]}}}, "hydrogen's_vibrations_in_r²SCAN": {"moving_atoms_with_all_others_held": ["H238"], "harmonic_modes_per_cm": {"start": [757, 809, 3261], "top": ["204i", 1109, 1830], "end": [607, 1072, 3311]}, "zero_point_energy_to_add_eV": {"barrier": {"H": -0.117, "D": -0.083}, "reverse_barrier": {"H": -0.127, "D": -0.09}, "reaction_energy": {"H": 0.01, "D": 0.007}}}, "rates": {"about": "Estimates as (kT/h) exp(−barrier/kT), with any zero-point term above, and with no entropy or tunnelling. They are for atoms that already lie as at that end, so the supply of a reactant isn't in them. A barrier under 0.15 eV has none, nor has a path with no top between its ends, or an end that is held or that lies over a dip. The isotope ratio is from the harmonic partition functions of the modes above. An error of 0.1 eV is a factor of 18 at 125 °C, and of 6 at 400 °C.", "forward at 125 °C": {"log10_per_second": {"HSE06": -8.6, "HISS": -9.1, "r²SCAN": -7.5, "r²SCAN+rVV10": -7.2, "RPBE": -10.9}, "spread_in_decades": 3.7, "rate_over_that_with_D_for_every_moving_H": 3.1}, "forward at 400 °C": {"log10_per_second": {"HSE06": 0.4, "HISS": 0.1, "r²SCAN": 1.1, "r²SCAN+rVV10": 1.2, "RPBE": -1.0}, "spread_in_decades": 2.2, "rate_over_that_with_D_for_every_moving_H": 2.1}, "reverse at 125 °C": {"log10_per_second": {"HSE06": -1.0, "HISS": -2.9, "r²SCAN": -1.0, "r²SCAN+rVV10": -1.0, "RPBE": 2.2}, "spread_in_decades": 5.1, "rate_over_that_with_D_for_every_moving_H": 3.3}, "reverse at 400 °C": {"log10_per_second": {"HSE06": 4.9, "HISS": 3.8, "r²SCAN": 4.9, "r²SCAN+rVV10": 4.9, "RPBE": 6.8}, "spread_in_decades": 3.0, "rate_over_that_with_D_for_every_moving_H": 2.2}}, "electrons_in_HSE06": {"gap of Si, eV": 1.13, "start": {"iao_charges": {"F237": -0.54, "H238": 0.44, "Si182": 1.71, "O188": -0.92}}, "top": {"iao_charges": {"F237": -0.49, "H238": 0.42, "Si182": 1.73, "O188": -0.85}}, "end": {"iao_charges": {"F237": -0.55, "H238": 0.39, "Si182": 1.74, "O188": -0.76}}}, "ends_in_HSE06": {"start": [{"atom": "F237", "bonds_angstrom": {"H238": 0.947}}, {"atom": "H238", "bonds_angstrom": {"F237": 0.947}}, {"atom": "Si182", "bonds_angstrom": {"O188": 1.607, "O205": 1.622, "O199": 1.634, "N125": 1.781}, "bond_angles_degrees": [100.6, 100.9, 103.0, 107.0, 118.1, 128.5]}, {"atom": "O188", "bonds_angstrom": {"Si182": 1.607, "Si167": 1.634}, "bond_angles_degrees": [134.8]}], "end": [{"atom": "F237", "bonds_angstrom": {"Si182": 1.618}}, {"atom": "H238", "bonds_angstrom": {"O188": 0.975}}, {"atom": "Si182", "bonds_angstrom": {"F237": 1.618, "O205": 1.637, "O199": 1.666, "N125": 1.839, "O188": 1.89}}, {"atom": "O188", "bonds_angstrom": {"H238": 0.975, "Si167": 1.686, "Si182": 1.89}, "bond_angles_degrees": [112.5, 121.3, 122.8]}]}, "near_atoms_in_HSE06_angstrom": {"start": {"H238": [-2.82, 0.79, 0.47], "F237": [-2.34, 1.47, 0.92], "O188": [0.17, -0.88, -0.45], "Si182": [-0.34, -0.59, -1.95], "Si167": [-0.19, -2.0, 0.69], "O227": [1.41, 0.97, 1.67], "O189": [0.75, -1.52, 1.91], "Si154": [2.02, -0.52, 1.73], "O199": [1.06, -0.43, -2.78], "N140": [-1.87, -2.01, 0.79], "O205": [-1.2, 0.75, -2.22], "O202": [2.91, -0.71, 0.36], "N128": [1.24, 2.75, -0.41], "N125": [-1.59, -1.84, -2.12], "Si163": [-2.69, -1.87, -0.76], "O211": [0.32, -3.49, 0.28], "H150": [-1.1, 3.69, 0.4], "N132": [-3.75, -0.64, 0.03], "Si147": [-3.36, -1.6, 1.54], "Si157": [3.63, -1.87, -0.5], "O213": [3.01, -2.07, -2.01], "Si115": [1.83, 0.68, -3.8], "Si114": [-1.61, 1.26, -3.76], "O185": [3.38, -3.2, 0.36], "Si113": [-1.66, -3.23, -3.24], "Si117": [2.45, -3.22, -3.07], "Si180": [-5.33, -0.14, -0.53], "O187": [2.24, -4.5, -2.1], "O191": [5.63, 1.11, 0.41]}, "top, those over 0.1 Å from the start": {"H238": [0.0, 0.0, 0.0], "F237": [-0.7, 0.81, -0.38], "O188": [0.32, -1.08, -0.42], "Si182": [-0.47, -0.41, -1.85], "Si167": [-0.16, -2.14, 0.77], "O199": [0.97, -0.19, -2.61], "O205": [-1.48, 0.65, -2.54], "N125": [-1.58, -1.82, -2.0], "O211": [0.34, -3.61, 0.37], "H150": [-1.09, 3.61, 0.34], "Si114": [-1.7, 1.27, -4.03]}, "end, those over 0.1 Å from the start": {"H238": [1.33, -1.85, -1.16], "F237": [-0.6, 0.32, -0.33], "O188": [0.41, -1.71, -0.85], "Si182": [-0.46, -0.33, -1.8], "Si167": [-0.13, -2.21, 0.66], "O189": [0.75, -1.46, 1.77], "O199": [1.01, -0.13, -2.56], "N140": [-1.79, -2.01, 0.71], "O205": [-1.36, 0.88, -2.46], "N125": [-1.71, -1.64, -2.14], "O211": [0.41, -3.71, 0.63], "H150": [-1.11, 3.54, 0.32], "O213": [2.9, -2.04, -1.96], "Si115": [1.78, 0.77, -3.73], "Si114": [-1.67, 1.33, -3.98], "Si113": [-1.67, -3.06, -3.2], "O187": [2.11, -4.44, -2.05]}}, "run_times": ["r²SCAN relaxation in our DFT code (236 atoms): 60 s on 16 vCPUs (AMD EPYC).", "r²SCAN single point with a search for lower states in our DFT code, 4 runs (236 to 238 atoms): 93 to 422 s each on 16 vCPUs (AMD EPYC, Intel Xeon).", "sketches of the reaction's routes from a model of springs: 4 s on 2 vCPUs (Intel Xeon).", "searches for saddles and their ends with a learned potential, and not DFT (238 atoms): 58 s on one shared H100.", "r²SCAN single point in our DFT code, 3 runs (238 atoms): 28 to 43 s each on 16 vCPUs (AMD EPYC, Intel Xeon).", "r²SCAN relaxation of a reaction's end in our DFT code, 6 runs (238 atoms): 99 to 227 s each on 16 vCPUs (AMD EPYC, AMD EPYC 9755, Intel Xeon, Intel Xeon 6975P-C).", "search of the reaction's routes with the learned potential PET-MAD (238 atoms): 814 s on 16 vCPUs (Intel Xeon).", "r²SCAN elastic band in our DFT code (238 atoms): 1,141 s on 16 vCPUs (AMD EPYC 9755).", "HSE06 relaxation in our DFT code (236 atoms): 245 s on 16 vCPUs (AMD EPYC).", "HSE06 single point with a search for lower states in our DFT code (236 atoms): 29 s on one H200.", "HSE06 relaxation of a reaction's end in our DFT code, 2 runs (238 atoms): 512 to 731 s each on 16 vCPUs (Intel Xeon).", "HSE06 elastic band in our DFT code (238 atoms): 2,276 s on 32 vCPUs (AMD EPYC).", "HSE06 single point with a search for lower states in our DFT code, 3 runs (238 atoms): 409 to 1,079 s each on 32 vCPUs (AMD EPYC, Intel Xeon).", "HISS single point with a search for lower states in our DFT code, 3 runs (238 atoms): 691 to 859 s each on 32 vCPUs (AMD EPYC, Intel Xeon).", "HISS single point with a search for lower states in our DFT code (236 atoms): 48 s on one H200.", "RPBE single point with a search for lower states in our DFT code, 4 runs (236 to 238 atoms): 75 to 297 s each on 16 vCPUs (AMD EPYC, Intel Xeon).", "r²SCAN+rVV10 single point with a search for lower states in our DFT code, 4 runs (236 to 238 atoms): 187 to 725 s each on 16 vCPUs (Intel Xeon).", "r²SCAN displacements of hydrogen in our DFT code, 3 runs (238 atoms): 134 to 220 s each on 16 vCPUs (AMD EPYC, Intel Xeon)."]}